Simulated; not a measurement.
{"formula": "Sc2RuC2", "space_group": "P4/mbm", "property": "Mössbauer parameters", "of": {"nucleus": "99Ru"}, "method": {"name": "r²SCAN", "program": "dft", "known_error": "In our tests its isomer shifts missed 11 measured ones by 0.06 mm/s on average, of a range of 1.9."}, "notes": ["The parameters are for atoms at rest. Velocities are for the γ ray of 89.4 keV. The coupling is eQVzz, for the excited level's tabulated quadrupole moment Q of +231 mb (Stone, IAEA, INDC(NDS)-0833, 2021).", "The isomer shift is against Ru metal, from the density at the nucleus by a straight line that is fitted to the measured shifts of 11 sites. Four of those are complex ions, which we calculated in salts of our own choice. We haven't compared this nucleus's calculated couplings with measured ones."], "caution": "Some of these results are doubtful; see the notes after them.", "structure": {"cell": {"a": 5.779, "c": 3.415}, "sites": [["Sc", "4g", 0.1814, 0.6814, 0], ["Ru", "2b", 0, 0, 0.5], ["C", "4h", 0.4015, 0.9015, 0.5]], "relaxed_in": "r²SCAN", "starting_structure": "a calculated one from the Alexandria database"}, "values": {"sites": {"Ru": {"isomer_shift_mm_per_s": -0.23, "quadrupole_coupling_mm_per_s": -0.04}}}, "ground_state": {"method": "r²SCAN", "program": "dft", "energy_above_hull_meV_per_atom": 72, "magnetic_order": "none"}, "notes_on_the_results": {"notes": ["At Ru, a coarser mesh of k-points changes the quadrupole coupling by 0.02 mm/s.", "So its gradient, in 10²¹ V/m², isn't given as a value: Vzz = −0.52 along c and η = 0.", "By Löwdin's projections, Ru's d orbitals hold 7.33 electrons, and dxy + dx²−y² − (dxz + dyz)/2 − dz² is −0.37, with z along the axis of Vzz. These counts move charge from anions to cations, so they compare only between sites with like neighbours, and to about 0.03 electron. A positive imbalance makes Vzz more positive, but uneven p orbitals, which aren't counted, often outweigh it."]}, "run_times": {"this_property": ["r²SCAN single point with electric field gradients (10 atoms, 3,456 k-points): 11 s on 16 vCPUs (AMD EPYC).", "r²SCAN single point with electric field gradients (10 atoms, 1,620 k-points): 20 s on 4 vCPUs (AMD EPYC).", "r²SCAN single point (10 atoms, 720 k-points): 16 s on 4 vCPUs (Intel Xeon).", "Together these used 5.3 vCPU-minutes."]}}